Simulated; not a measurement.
{"formula": "Ni2Pd2Zn3", "space_group": "R-3m", "property": "orbital make-up of the electronic states", "method": {"name": "r²SCAN, with Löwdin's projections of the states", "program": "our DFT code", "known_error": "In our tests on 61 crystals, our DFT code and VASP agreed within 0.05 eV on a centre and 1 point on a share nine times in ten, but another choice of orbitals often changes a share by 10 to 60% of itself, and typically moves a centre by 0.1 eV, or by 0.3 for an early metal's d and 0.7 for a metal's p."}, "notes": ["Our DFT code projects the states on free atoms' orbitals, made orthogonal by Löwdin's method, and our own script averages over energy, so counts and shares are approximate.", "A shell's centre is the mean energy of the middle 80% of its filled states, over all its element's atoms, and its marks are the means around their 10% and 90% points. Its count includes its share of the bonds, so a formally empty shell has one too.", "In our tests against measurement (in arXiv:1505.05245 and arXiv:2007.11150), r²SCAN put the d states of Zn and Cd 1.6 to 3.2 eV too high.", "Energies are from the Fermi level, and states are counted down to −12 eV, or −17 for Zn 3d. A shell may have gaps between its marks, so its centre is a mean and needn't be a level. Weight in a distant band can pull a mark far out, and the centre too.", "Densities of states are of both spins, and are converged to about 5%, except beside narrow peaks and in dips. Those at the Fermi level are averaged over about 0.1 eV, so beside a steep edge they take in its tail.", "The rest of the states lies in shells that aren't named, such as most elements' outer s, or in no orbital, as between the atoms. Most metals' empty p shells aren't projected on, so their neighbours' counts and shares take in part of that weight."], "structure": {"cell": {"a": 4.141, "c": 18.122}, "sites": [["Ni", "6c", 0, 0, 0.139], ["Pd", "6c", 0, 0, 0.2836], ["Zn", "3a", 0, 0, 0], ["Zn", "6c", 0, 0, 0.433]], "relaxed_in": "r²SCAN", "starting_structure": "a calculated one from the Alexandria database"}, "values": {"filled_shells": {"Ni 3d": {"electrons_per_atom": 9.0, "centre_eV": -1.32, "lower_mark_eV": -3.0, "upper_mark_eV": -0.5}, "Pd 4d": {"electrons_per_atom": 9.6, "centre_eV": -3.29, "lower_mark_eV": -5.5, "upper_mark_eV": -1.5}, "Zn 3d": {"electrons_per_atom": 10.0, "centre_eV": -7.35, "lower_mark_eV": -7.8, "upper_mark_eV": -6.5}}, "states_at_the_fermi_level_per_eV_per_atom": 0.49, "mean_states_per_eV_per_atom_in_ranges_from_the_fermi_level": {"−1.5 to 0 eV": 1.33, "−0.3 to 0 eV": 0.59, "0 to 0.3 eV": 0.38, "0 to 1.5 eV": 0.32}, "shares_at_the_fermi_level_percent": {"Ni 3d": 55, "Pd 4d": 11, "Zn 3d": 1, "the rest": 33}, "states_at_the_fermi_level_per_eV_per_atom_of_its_element": {"Ni 3d": 0.95, "Pd 4d": 0.18, "Zn 3d": 0.01}}, "ground_state": {"method": "r²SCAN", "program": "our DFT code", "energy_above_hull_meV_per_atom": 103, "magnetic_order": "none"}, "notes_on_the_results": {"notes": ["Within 1.5 eV of the Fermi level the density of states, per eV and atom and averaged over about 0.1 eV, is highest (2.83) at −0.60 eV. It stays above half of that from −0.78 to −0.48 eV. Within 1.5 eV of the Fermi level it is lowest (0.25) at +0.65 eV.", "The remaining notes are on the crystal's structure and ground state.", "The crystal's relaxation began in space group C2/m with 7 atoms in the primitive cell, and ended within 0.03 Å of the higher symmetry of space group R-3m."]}, "run_times": {"this_property": ["Our DFT code, r²SCAN single point with density of states (7 atoms, 11×11×11 k-mesh, 20×20×20 k-mesh for the density of states): 60 s on 16 vCPUs (AMD EPYC)."]}}